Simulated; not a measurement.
{"formula": "ZrIn3", "space_group": "I4/mmm", "property": "orbital make-up of the electronic states", "method": {"name": "r²SCAN, with Löwdin's projections of the states", "program": "our DFT code", "known_error": "In our tests on 61 crystals, our DFT code and VASP agreed within 0.05 eV on a centre and 1 point on a share nine times in ten, but another choice of orbitals often changes a share by 10 to 60% of itself, and typically moves a centre by 0.1 eV, or by 0.3 for an early metal's d and 0.7 for a metal's p."}, "notes": ["Our DFT code projects the states on free atoms' orbitals, made orthogonal by Löwdin's method, and our own script averages over energy, so counts and shares are approximate.", "A shell's centre is the mean energy of the middle 80% of its filled states, over all its element's atoms, and its marks are the means around their 10% and 90% points. Its count includes its share of the bonds, so a formally empty shell has one too.", "Energies are from the Fermi level, and states are counted down to −17 eV. A shell may have gaps between its marks, so its centre is a mean and needn't be a level. Weight in a distant band can pull a mark far out, and the centre too.", "Densities of states are of both spins, and are converged to about 5%, except beside narrow peaks and in dips. Those at the Fermi level are averaged over about 0.1 eV, so beside a steep edge they take in its tail.", "The rest of the states lies in shells that aren't named, such as most elements' outer s, or in no orbital, as between the atoms. Most metals' empty p shells aren't projected on, so their neighbours' counts and shares take in part of that weight.", "These states are calculated without spin–orbit coupling, which would split In 5p."], "caution": "The crystal's structure or ground state is in some doubt; see the notes after the results.", "values": {"filled_shells": {"Zr 4d": {"electrons_per_atom": 3.3, "centre_eV": -1.62, "lower_mark_eV": -5.1, "upper_mark_eV": -0.3}, "In 5s": {"electrons_per_atom": 1.1, "centre_eV": -5.53, "lower_mark_eV": -8.8, "upper_mark_eV": -2.0}, "In 5p": {"electrons_per_atom": 2.0, "centre_eV": -3.23, "lower_mark_eV": -7.6, "upper_mark_eV": -0.8}}, "states_at_the_fermi_level_per_eV_per_atom": 0.32, "mean_states_per_eV_per_atom_in_ranges_from_the_fermi_level": {"−1.5 to 0 eV": 0.65, "−0.3 to 0 eV": 0.39, "0 to 0.3 eV": 0.29, "0 to 1.5 eV": 0.36}, "shares_at_the_fermi_level_percent": {"Zr 4d": 63, "In 5p": 31, "In 5s": 4, "the rest": 3}, "states_at_the_fermi_level_per_eV_per_atom_of_its_element": {"Zr 4d": 0.8, "In 5s": 0.018, "In 5p": 0.13}}, "structure": {"cell": {"a": 4.255, "c": 9.888}, "sites": [["Zr", "2a", 0, 0, 0], ["In", "2b", 0, 0, 0.5], ["In", "4d", 0, 0.5, 0.25]], "relaxed_in": "r²SCAN", "starting_structure": "a calculated one from the Materials Project"}, "ground_state": {"method": "r²SCAN", "program": "our DFT code", "energy_above_hull_meV_per_atom": 0, "magnetic_order": "none"}, "notes_on_the_results": {"notes": ["Within 1.5 eV of the Fermi level the density of states, per eV and atom and averaged over about 0.1 eV, is highest (0.94) at −1.20 eV. It stays above half of that from −1.98 to −0.28 eV. Within 1.5 eV of the Fermi level it is lowest (0.19) at +0.90 eV.", "The remaining notes are on the crystal's structure and ground state.", "Only estimates put some other structures of this formula higher, so one may still be lower. They rest partly on a stored DFT result in ABINIT's r²SCAN, shifted by a fit to the scale of our DFT code's r²SCAN, and partly on a structure that a learned potential relaxed, and DFT didn't."]}, "run_times": {"this_property": ["Our DFT code, r²SCAN single point with density of states (4 atoms, 9×9×9 k-mesh, 17×17×17 k-mesh for the density of states): 31 s on 4 vCPUs (Intel Xeon)."]}}